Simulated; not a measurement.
{"formula": "Ge2Te3", "space_group": "P-31m", "property": "relaxed structure and formation energy", "method": {"name": "r²SCAN+rVV10", "program": "dft", "known_error": "On layered crystals in our tests, it missed measured formation enthalpies by 0.08 eV per atom and volumes by 1.9% on average. Its competing phases and elements may have used one too. Put on one zero, their energies agreed within 0.13 meV per atom in nine of ten, but about one magnetic run in fifty ended in another state."}, "notes": ["A learned potential took the relaxation's first steps, and DFT finished it. No distortion of lower symmetry was looked for, except any that an order of spins or orbitals brings, so the crystal may be unstable against one.", "The values with spin–orbit coupling rest on a further run, with no atom moved. All the others leave it out.", "The hull is built from a list of measured and predicted phases of these elements, in the same method. Most of those were relaxed by a learned potential and then loosely by DFT, which in a few left the potential's cell as it was.", "The states at the Fermi level are averaged over about 0.1 eV.", "A label such as Ge1 counts that element's sites, in the structure's order.", "The formation energy is relative to diamond Ge and trigonal Te.", "Our list of phases has no other structure of this formula, so none was compared."], "structure": {"cell": {"a": 6.936, "c": 7.08}, "sites": [["Ge", "2c", "1/3", "2/3", 0], ["Ge", "2e", 0, 0, 0.1705], ["Te", "6k", 0.358, 0, 0.2683]], "relaxed_in": "r²SCAN+rVV10", "before_relaxation": {"source": "a calculated one from the Alexandria database", "space_group": "P-31m", "cell": {"a": 7.005, "c": 7.306}, "sites": [["Ge", "2c", "1/3", "2/3", 0], ["Ge", "2e", 0, 0, 0.168], ["Te", "6k", 0.3598, 0, 0.2633]]}}, "values": {"formation_energy_eV_per_atom": -0.036, "energy_above_hull_meV_per_atom": 19, "cohesive_energy_eV_per_atom": 3.16, "band_gap_eV": 0.0, "states_at_fermi_level_per_eV_per_atom": 0.39, "unenhanced_sommerfeld_coefficient_mJ_per_K2_per_mol_of_atoms": 0.91, "density_g_per_cm3": 5.95, "volume_Å3_per_atom": 29.49, "magnetic_order": "none", "formation_energy_with_spin_orbit_eV_per_atom": -0.036, "band_gap_with_spin_orbit_eV": 0.0, "states_at_fermi_level_with_spin_orbit_per_eV_per_atom": 0.39, "dimensions_of_bonding": 2, "is_polar": false, "nearest_neighbours_Å": {"Ge–Ge": 2.41, "Ge–Te": 2.58}, "neighbours": {"Ge1": "6 Te at 2.93 Å [GeTe₆ octahedron, angles 83 to 101°]", "Ge2": "1 Ge at 2.41 Å and 3 Te at 2.58 Å [GeTe₃, with angles of 113°]", "Te": "3 Ge (1 at 2.58 and 2 at 2.93 Å)"}, "lowest_mixture_of_other_formulas": [{"formula": "GeTe", "space_group": "R-3m", "share_of_atoms": 0.8, "formation_energy_eV_per_atom": -0.069, "structure_is_from": "Alexandria"}, {"formula": "Te", "share_of_atoms": 0.2}], "energy_above_that_mixture_meV_per_atom": 19}, "notes_on_the_results": {"notes": ["Through its 6 Te, Ge1 shares edges with 3 Ge, and corners with 6 Ge (Ge–Te–Ge 99°). Through its 3 Te, Ge2 shares corners with 6 Ge (Ge–Te–Ge 99°).", "The strongest bonds, judged by their lengths, form layers, and the shortest contact between those is Te–Te at 3.83 Å.", "The relaxed crystal is itself among the listed phases, one from Alexandria.", "No moments survive from a start with parallel spins."]}, "run_times": {"relaxation_and_ground_state": ["The learned potential PET-MAD, first guess at the structure, which DFT may not use (10 atoms): 12 s on 4 vCPUs (Intel Xeon).", "r²SCAN+rVV10 single point, 3 runs (10 atoms): from 8 s (5×5×5 k-mesh, light settings) to 15 s (5×5×5 k-mesh, spin-polarised, light settings) on 4 vCPUs (AMD EPYC), summing to 37 s.", "r²SCAN+rVV10 relaxation, 2 runs (10 atoms): 14 s (150 k-points, 7 steps) and 14 s (7×7×7 k-mesh, 6 steps) on 16 vCPUs (AMD EPYC).", "r²SCAN+rVV10 single point with band energies (10 atoms, 192 k-points, bands at 116 k-points): 11 s on 16 vCPUs (AMD EPYC).", "r²SCAN+rVV10 single point with density of states (10 atoms, 81 k-points, 648-point k-mesh for the density of states): 8 s on 16 vCPUs (AMD EPYC).", "r²SCAN+rVV10+SOC single point with density of states (10 atoms, 81 k-points, 648-point k-mesh for the density of states): 23 s on 16 vCPUs (AMD EPYC).", "Together these used 22 vCPU-minutes."]}}